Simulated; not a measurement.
{"formula": "Mg6CrO8", "space_group": "Fm-3m", "property": "orbital make-up of the electronic states", "method": {"name": "r²SCAN+U (U = 1 eV on Cr), with Löwdin's projections of the states", "program": "our DFT code", "known_error": "In our tests on eleven compounds of Cr to Ni, VASP's U, which acts on other orbitals than our DFT code's, gave the d states 1 to 9 points more of the valence edge, in one made the lowest empty state another band's, and moved the d states' centre up by up to 0.4 eV and the anion's p down by up to 0.6 in the five where those were compared, while another choice of orbitals often changes a share by 10 to 60% of itself."}, "notes": ["Our DFT code projects the states on free atoms' orbitals, made orthogonal by Löwdin's method, and our own script averages over energy, so counts and shares are approximate.", "A shell's centre is the mean energy of the middle 80% of its filled states, over all its element's atoms, and its marks are the means around their 10% and 90% points. Its count includes its share of the bonds, so a formally empty shell has one too.", "What a shell has below the lowest energy that is counted, as in the 2s bands of N, O and F, is left out, so its count can be short.", "Energies are from the valence-band top, and states are counted down to −12 eV. A shell may have gaps between its marks, so its centre is a mean and needn't be a level. Weight in a distant band can pull a mark far out, and the centre too.", "The U lowers the filled states of the shell that it acts on and raises the empty ones, so these figures depend on its size.", "The shares of the highest filled and the lowest empty state are means over any states that are degenerate with them. Those within 0.3 eV can differ, since a flatter band nearby can outweigh that state.", "The rest of the states lies in shells that aren't named, such as most elements' outer s, or in no orbital, as between the atoms. Most metals' empty p shells aren't projected on, so their neighbours' counts and shares take in part of that weight.", "The remaining notes are on the crystal's structure and ground state.", "r²SCAN+U can choose the wrong magnetic order, or give one to a crystal that really has none."], "caution": "The crystal's structure or ground state is in some doubt; see the notes after the results.", "structure": {"cell": {"a": 8.378}, "sites": [["Mg", "24d", 0, 0.25, 0.25], ["Cr", "4a", 0, 0, 0], ["O", "8c", 0.25, 0.25, 0.25], ["O", "24e", 0.2294, 0, 0]], "relaxed_in": "r²SCAN+U (U = 1 eV on Cr)", "starting_structure": "a calculated one from the Alexandria database"}, "values": {"filled_shells": {"Cr 3d": {"electrons_per_atom": 3.9, "centre_eV": -2.99, "lower_mark_eV": -5.3, "upper_mark_eV": -0.1}, "O 2p": {"electrons_per_atom": 5.4, "centre_eV": -2.68, "lower_mark_eV": -4.7, "upper_mark_eV": -1.2}}, "shares_within_0.3_eV_of_the_valence_band_top_percent": {"Cr 3d": 52, "O 2p": 43, "the rest": 5}, "shares_within_0.3_eV_of_the_conduction_band_bottom_percent": {"Cr 3d": 70, "O 2p": 25, "the rest": 5}, "shares_of_the_highest_filled_state_percent": {"Cr 3d": 52, "O 2p": 44, "the rest": 4}, "shares_of_the_lowest_empty_state_percent": {"Cr 3d": 73, "O 2p": 20, "the rest": 7}, "other_spins_edge_below_the_valence_band_top_eV": 0.77, "other_spins_edge_above_the_conduction_band_bottom_eV": 1.49, "top_and_bottom_have_opposite_spins": false}, "ground_state": {"method": "r²SCAN+U", "program": "our DFT code", "energy_above_hull_meV_per_atom": 26, "magnetic_order": "ferromagnetic", "kind_of_order_is_decided_in_this_method": false}, "notes_on_the_results": {"notes": ["The remaining notes are on the crystal's structure and ground state.", "The magnetic order is undecided, since the lowest states are too close to rank with confidence.", "The gap depends on the order: in r²SCAN+U and on the same k-points, another state, with opposed spins and no net moment, has a gap that is 0.12 eV wider.", "The electrons with a U may settle in several states, and this is the lowest that a search found in this cell.", "In our tests on oxides of tetravalent or pentavalent Cr, so narrow a gap in r²SCAN with a U was typically a quarter of HSE06's. So it may be several times too narrow, though the only one that we could set against measurement was too wide."]}, "run_times": {"this_property": ["Our DFT code, r²SCAN+U single point with density of states (15 atoms, 6×6×6 k-mesh, 12×12×12 k-mesh for the density of states, spin-polarised): 28 s on 16 vCPUs (AMD EPYC)."]}}